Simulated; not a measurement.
{"formula": "Ba2YSbO6", "space_group": "Fm-3m", "property": "point defect", "of": {"defect": "Ba on Y's site"}, "method": {"name": "r²SCAN supercell at one k-point, searched from several starting structures in PBEsol, relaxed in VASP, given its energies by single points in our DFT code, corrected for its size, and set against HSE06's band edges", "program": "VASP 6.6.1 for the supercells' structures, with our DFT code for their energies, our DFT code for the band edges and the permittivity, and pydefect 0.10.1 for the correction", "known_error": "This sort of defect wasn't checked systematically, but donors' levels deeper than 0.1 eV were 0.4 eV from measured ones on average, and anion vacancies' 0.6 eV; formation energies were 0.5 eV off for Schottky and Frenkel pairs, nearly all in halides, and a like calculation of neutral oxygen vacancies was 0.8 eV off. All those tests but the oxygen vacancies' had VASP's energies for the supercells, and not our DFT code's. The cells weren't relaxed again in our DFT code, which would usually change the energies only slightly."}, "notes": ["The remaining notes are on the crystal's structure and ground state.", "The gap in r²SCAN is typically 20 to 30% too narrow, by our tests."], "caution": "Some of these results are doubtful; see the notes after them.", "structure": {"cell": {"a": 8.434}, "sites": [["Ba", "8c", 0.25, 0.25, 0.25], ["Y", "4a", 0, 0, 0], ["Sb", "4b", 0.5, 0.5, 0.5], ["O", "24e", 0.2639, 0, 0]], "relaxed_in": "r²SCAN", "starting_structure": "a calculated one from the Materials Project"}, "values": {"host_band_gap_eV": 5.72, "stable_charges": [1, -1], "further_charges_may_be_stable": true, "transition_levels": [{"charges": "+1/-1", "above_valence_band_eV": null, "below_conduction_band_eV": null}], "formation_energy_with_fermi_level_at_valence_band_top_eV": {"+2": null, "+1": null, "-1": 3.21}, "formation_energy_with_fermi_level_in_mid_gap_eV": 0.34, "growth_for_these_energies": {"favours_the_defect": "most", "chemical_potentials_from_elements_at_0_K_eV": {"Ba": -4.5, "Y": -9.15}, "in_equilibrium_with": ["O₂ gas at 1000 K and 1 bar", "solid Ba₄YSbO₈ (structure by analogy)", "solid Ba₅Sb₂O₁₀ (structure by analogy)"]}, "opposite_growth": {"chemical_potentials_from_elements_at_0_K_eV": {"Ba": -3.91, "Y": -5.67}, "in_equilibrium_with": ["elemental Sb", "solid Y₃SbO₇ from the Materials Project", "solid Y₂O₃ from the Materials Project"], "adds_to_formation_energy_eV": 2.89}}, "ground_state": {"method": "r²SCAN", "program": "our DFT code", "energy_above_hull_meV_per_atom": 0, "magnetic_order": "none"}, "notes_on_the_results": {"notes": ["Charges from +3 to −1 were calculated, in a supercell of 60 atoms whose images lie 10.3 Å apart. There, at one mean-value k-point, away from Γ, VASP relaxed 13 defect structures with PBEsol, and then, with r²SCAN, the best at each charge that the defect held. A relaxation stops, often at its first step in the second functional, once it is predicted to gain under 4 meV more in the first or 8 meV in the second, and that gain is counted. One that runs out of steps may have up to 50 meV left. The size correction (after Kumagai and Oba) uses a static permittivity of 22.", "Aligned by the mean electrostatic potential, HSE06's valence-band top lies 0.79 eV below r²SCAN's, and its conduction-band bottom 0.27 eV above r²SCAN's, whose gap is 4.67 eV with the supercell's settings. These values leave out spin–orbit coupling, which hardly changes the ground state's gap. Unless it is said below, a deep level stays put while those edges move, so its depth changes by that edge's shift.", "The formation energies and levels are from single points in our DFT code with r²SCAN, at the same k-point, on the structures that VASP relaxed: the perfect cell's and the defect's at charges of +2, +1, 0 and −1. The elements' energies are our DFT code's too, as the chemical potentials are. The structures, the spins and the orbitals that decide which states count are VASP's. So are r²SCAN's own gap and band edges above.", "The level (+1/−1) is where those two charges cross, but the charge 0 may be stable between them, since not every starting structure settled in the search for a distortion that traps its hole. The charge of +1 may not be stable at all, since the state at a charge of 0 may lie lower.", "At a charge of −1, it has 6 O at 2.40 Å, where Y had 6 O at 2.23 Å. At a charge of +1, it has 6 O at 2.36 to 2.65 Å, where Y had 6 O at 2.23 Å, and lies 0.4 Å off the site, and one O atom has moved 2.1 Å off its site.", "Not every starting structure settled in the search for a distortion that traps a hole at a charge of −1, so a lower state at a charge of 0 may have been missed.", "These further numbers aren't settled. By r²SCAN's own states, at +2, +1, 0 and −1, (0/−1) lies 2.03 eV inside the valence band. At a charge of 0 the search for a trapped hole found one that is bound by 1.10 eV, but without the hole that structure relaxes in PBEsol to 0.23 eV below the counted one at −1. The distortion that traps the hole costs 1.39 eV, so that its light would peak at 3.24 eV.", "O₂ is taken as no richer than at 1000 K and 1 bar, and all else is at 0 K. With the Fermi level less than 2.52 eV below the conduction-band bottom its energy is below zero, so it would form until it had pushed the Fermi level back.", "At a charge of +2, where it isn't stable, the last carriers may be the band's own, which only so small a cell holds near the defect. This Ba has no valence electron left to give once the defect's charge is −1, so at +1 the further holes are on the host's atoms, some of which may have formed a new bond. Only the nearest neighbours are listed, so longer bonds may be left out. HSE06 often makes so wide a gap too narrow, by a few tenths of an eV or, in the widest, by over 2 eV, so levels may lie further from one edge or both than is given, and one just inside the true gap may be missed. The edges' error also passes into the formation energies of charged states, and of those with a shallow or localised carrier.", "With two or more holes, this defect may have a lower structure than the search found, since two O atoms can then bond, and not every pair was tried. So the values that this is likeliest to change aren't given, and the others are for the structures that were found."]}, "run_times": {"this_property": ["Our DFT code, HSE06 single point with band energies (10 atoms, 4×4×4 k-mesh, bands at 1 k-point): 16 s on 16 vCPUs (AMD EPYC).", "Our DFT code, r²SCAN single point with band energies (10 atoms, 5×5×5 k-mesh, bands at 4 k-points): 8 s on 4 vCPUs (Intel Xeon).", "Our DFT code, r²SCAN DFPT Γ-point phonons, permittivity and Born charges with their ground state (10 atoms, 4×4×4 k-mesh, further k-points of its own for the field's response): 40 s on 4 vCPUs (AMD EPYC).", "pydefect, finite-size charge corrections, 16 runs: 2 to 3 s each on 4 vCPUs (AMD EPYC), summing to 35 s.", "Our DFT code, r²SCAN single point, 5 runs (60 atoms, 1 k-point): from 6 s to 41 s (spin-polarised, charged cell) on 4 vCPUs (Intel Xeon), summing to 2.1 min.", "Its runs, timed or not, include those on the perfect crystal, and any on an element, but not those behind its hull of competing phases."]}}